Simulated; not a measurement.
{"formula": "Ce2TeSe3", "space_group": "Pma2", "property": "plasma frequency and Fermi velocity", "method": {"name": "r²SCAN+rVV10", "program": "The DFT code and BoltzTraP2 26.3.1", "known_error": "In our tests on 28 metals, its plasma frequencies missed the measured ones by 13% in the median and were mostly too high, most of all in the magnets Fe and FeSn, at 1.7 and 2.6 times the measured."}, "notes": ["BoltzTraP2 interpolated the bands from 3616 irreducible k-points. The sums over the Fermi surface are at 300 K, without spin–orbit coupling. The plasma frequency is Drude's, unscreened. All electrons are taken to have one mean free path λ, which isn't calculated. Correlations that make electrons heavier are left out.", "These are the figures of the magnetic order that is given, and can change much with that order.", "Where Ce's 4f states lie at the Fermi level, their correlation can make the real velocity and plasma frequency far lower.", "The remaining notes are on the crystal's structure and ground state.", "r²SCAN leaves the 4f electron of trivalent Ce at the Fermi level, which can make an insulator a metal. A partly filled 4f shell has several states in r²SCAN, and a calculation can end in one that is up to 0.1 eV per atom above the lowest.", "r²SCAN+rVV10 can give a metal moments that are too large, or that the real one lacks, and can choose the wrong order."], "caution": "Some of these results are doubtful; see the notes after them.", "values": {"plasma_frequency_eV": 1.24, "rms_fermi_velocity_1e5_m_per_s": 4.2, "resistivity_times_mean_free_path_1e-16_ohm_m2": 151, "lowest_plasma_frequency_eV": 0.53, "highest_plasma_frequency_eV": 1.7, "resistivity_times_mean_free_path_along_best_axis_1e-16_ohm_m2": 84.3, "resistivity_times_mean_free_path_along_worst_axis_1e-16_ohm_m2": 644, "spin_polarisation_of_current_percent": -23}, "structure": {"cell": {"a": 8.614, "b": 4.271, "c": 8.658}, "sites": [["Ce", "2a", 0, 0, 0], ["Ce", "2c", 0.25, 0.4763, 0.428], ["Te", "2b", 0, 0.5, 0.7146], ["Se", "2a", 0, 0, 0.3479], ["Se", "2c", 0.25, 0.4895, 0.079], ["Se", "2c", 0.25, 0.9208, 0.7122]], "relaxed_in": "r²SCAN+rVV10", "starting_structure": "a calculated one from the Open Quantum Materials Database"}, "ground_state": {"method": "r²SCAN+rVV10", "program": "dft", "energy_above_hull_meV_per_atom": 35, "magnetic_order": "ferromagnetic", "kind_of_order_is_decided_in_this_method": false}, "notes_on_the_results": {"notes": ["The plasma frequency is 1.70 eV along a, 1.18 along b and 0.53 along c, with a root mean square of 1.24.", "The resistivity times λ is 84.3 × 10⁻¹⁶ Ω m² along a, 155 along b and 644 along c, with a harmonic mean of 151.", "The mean plasma frequency is 0.77 eV for the majority spin and 0.97 eV for the minority spin, which add in squares. In these sums the two spins have 0.05 and 0.04 states per eV and atom, with root-mean-square velocities of 3.60 and 4.78 × 10⁵ m/s. With one relaxation time, the current's spin polarisation is 23%, in favour of the minority spin.", "In this method it has few carriers, whose number rests on a slight overlap of the bands, so these figures are only rough.", "The remaining notes are on the crystal's structure and ground state.", "The crystal's relaxation began in space group Pc with 12 atoms in the primitive cell, and ended within 0.03 Å of the higher symmetry of space group Pma2.", "The magnetic order is undecided, since the lowest states are too close to rank with confidence."]}, "run_times": {"this_property": ["r²SCAN+rVV10 single point with band energies, 16 runs (12 atoms, 256 k-points, spin-polarised): from 25 min (bands at 320 k-points) to 45 min (bands at 188 k-points) on 16 vCPUs, summing to 8.9 h.", "BoltzTraP2, band interpolation and Boltzmann transport, 4 runs (12 atoms, 14 bands): from 7 s (72 irreducible k-points) to 12 s (1,332 irreducible k-points) on 4 vCPUs (AMD EPYC), summing to 35 s.", "BoltzTraP2, band interpolation and Boltzmann transport (12 atoms, 14 bands, 3,616 irreducible k-points): 39 s on 32 vCPUs (AMD EPYC).", "Together these used 143 vCPU-hours."]}}